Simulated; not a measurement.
{"formula": "NiV11O18", "space_group": "P1", "property": "magnetic ground state among collinear orders", "method": {"name": "r²SCAN+U (U = 2.4 eV on Ni and 1 eV on V)", "program": "dft", "known_error": "On oxides and halides with a U in our tests, it told rightly whether a magnet has a net moment or is an antiferromagnet in 158 of 184, missed measured ordered moments by 0.3 μB on average, and gave an order to 10 of 11 that really have none. Its competing phases and elements may have used one too. Put on one zero, their energies agreed within 0.13 meV per atom in nine of ten, but about one magnetic run in fifty ended in another state."}, "notes": ["The moments are spins alone, and a site's is that within a sphere whose radius is about 0.4 of its atom's shortest bond.", "A label such as V1 counts that element's sites, in the structure's order.", "The polarisation is averaged over about 0.1 eV."], "caution": "Some of these results are doubtful; see the notes after them.", "values": {"magnetic_order": "ferrimagnetic", "kind_of_order_is_decided_in_this_method": false, "net_moment_μB_per_formula_unit": 19.0, "magnetisation_T": 0.73, "site_moments_μB": {"Ni": -1.63, "V1": 1.51, "V2": 1.46, "V3": 1.51, "V4": 1.47, "V5": 1.48, "V6": 1.45, "V7": 1.51, "V8": 1.46, "V9": 1.48, "V10": 1.48, "V11": 1.48, "O1": -0.05, "O5": -0.06, "O6": -0.06, "O14": -0.06, "O15": -0.05, "O16": -0.05}, "spin_polarisation_at_fermi_level_percent": 100, "whole_band_gap_of_the_insulating_spin_eV": 3.4, "list_of_orders": [{"order": "the ground state's order (spins opposed in all of the Ni–V6 pairs at 2.76 Å, none of the V11–V5 pairs at 2.78 Å, none of the V3–V9 pairs at 2.79 Å, all of the Ni–V1 pairs at 2.90 Å, all of the Ni–V8 pairs at 3.68 Å, all of the Ni–V11 pairs at 3.70 Å and all of the Ni–V4 pairs at 3.71 Å)", "energy_meV_per_magnetic_atom": -8.1}, {"order": "spins opposed in all of the Ni–V6 pairs at 2.76 Å, all of the V11–V5 pairs at 2.78 Å, none of the V3–V9 pairs at 2.79 Å, none of the Ni–V1 pairs at 2.90 Å, none of the Ni–V8 pairs at 3.68 Å, all of the Ni–V11 pairs at 3.70 Å and all of the Ni–V4 pairs at 3.71 Å", "energy_meV_per_magnetic_atom": -2.0}, {"order": "spins opposed in all of the Ni–V6 pairs at 2.76 Å, all of the V11–V5 pairs at 2.78 Å, none of the V3–V9 pairs at 2.79 Å, all of the Ni–V1 pairs at 2.90 Å, all of the Ni–V8 pairs at 3.68 Å, all of the Ni–V11 pairs at 3.70 Å and all of the Ni–V4 pairs at 3.71 Å", "energy_meV_per_magnetic_atom": -1.4}, {"order": "parallel spins", "energy_meV_per_magnetic_atom": 0}]}, "structure": {"cell": {"a": 5.457, "b": 7.411, "c": 8.701, "alpha": 113.05, "beta": 105.45, "gamma": 96.49}, "sites": [["Ni", "1a", 0.0083, -0.0025, -0.0008], ["V", "1a", 0.2623, 0.3632, 0.3283], ["V", "1a", 0.2654, 0.8672, 0.3309], ["V", "1a", 0.3354, 0.3331, 0.6662], ["V", "1a", 0.3383, 0.8335, 0.6662], ["V", "1a", 0.6031, 0.7034, -0.0008], ["V", "1a", 0.6037, 0.1933, 0.9966], ["V", "1a", 0.6659, 0.6621, 0.3297], ["V", "1a", 0.6652, 0.1638, 0.3324], ["V", "1a", 0.9332, 0.5351, 0.6672], ["V", "1a", 0.9343, 0.031, 0.6673], ["V", "1a", 1.0009, 0.4985, 0.9974], ["O", "1a", 0.0015, 0.3095, 0.1035], ["O", "1a", 0.031, 0.3288, 0.764], ["O", "1a", 0.0265, 0.329, 0.4626], ["O", "1a", 0.2343, 0.0313, 0.5621], ["O", "1a", 0.2425, 0.0379, 0.866], ["O", "1a", 0.268, 0.0646, 0.2384], ["O", "1a", 0.3416, 0.641, 0.7687], ["O", "1a", 0.3617, 0.6622, 0.1246], ["O", "1a", 0.3656, 0.6604, 0.4318], ["O", "1a", 0.5628, 0.3663, 0.535], ["O", "1a", 0.5692, 0.3661, 0.2256], ["O", "1a", 0.596, 0.3961, 0.8957], ["O", "1a", 0.6722, 0.9653, 0.4355], ["O", "1a", 0.687, 0.9952, 0.1043], ["O", "1a", 0.6958, 0.9999, 0.7906], ["O", "1a", 0.8983, 0.6937, 0.8935], ["O", "1a", 0.9023, 0.7024, 0.2049], ["O", "1a", 0.9289, 0.7244, 0.5622]], "relaxed_in": "r²SCAN+U (U = 2.4 eV on Ni and 1 eV on V)", "starting_structure": "a calculated one from the Materials Project"}, "ground_state": {"method": "r²SCAN+U", "program": "dft", "energy_above_hull_meV_per_atom": 15}, "notes_on_the_results": {"notes": ["By their coarse meshes of k-points, the list's energies can be several meV off.", "The lowest calculated mixture of competing phases rests on the fitted energy of Ni, with which that metal's compounds are usually off by 0.1 eV for each of its atoms, and seldom by over 0.3. Alloys and other metal-rich compounds of Ni are left out in r²SCAN+U, and one of them might lower the mixture.", "The magnetic order is undecided, since the lowest states are too close to rank with confidence. One of them has opposed spins and no net moment, and the values are for another. Spins are opposed in all of the Ni–V6 pairs at 2.78 Å and in none of the V10–V4 pairs at 2.78 Å.", "No state is clearly lower than this one, of those found from 48 collinear starts. The list's distances and energies, per Ni or V atom, are from rougher runs with fewer k-points, on the structure relaxed from parallel spins. With the two compared states relaxed and with the full k-points, this state lies 8.9 meV per Ni or V atom below parallel spins. The gap depends on the order: in r²SCAN+U and on the same k-points, another state, with opposed spins and no net moment, has a gap of 0.26 eV. The list leaves out further states, from −0.8 up.", "The electrons with a U may settle in several states, and this is the lowest that a search found in this cell.", "It is a half-metal, with its gap in the minority spin.", "The crystal comes out as a metal with its U, which suits insulators: a U favours moments, and an order of charges or orbitals that would open a gap can be missed."]}}